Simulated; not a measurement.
{"material": "amorphous As₂₈Sb₈Te₄₀Se₂₄", "nominal_atomic_percent": {"As": 28.0, "Sb": 8.0, "Se": 24.0, "Te": 40.0}, "how_its_cells_were_made": "A learned potential (a NEP) cooled 6 melts of about 100 atoms (starting temperature 1200 K) at 0.7 K/ps, under 0.3 GPa, and another, PET-MAD, annealed them. VASP, in r²SCAN+rVV10 without spin, then relaxed each glass's atoms and volume at 0 K. The melts were cooled under a load, which was chosen to bring six trial glasses near their measured densities. So fast a quench leaves more disorder than a real glass has, and the composition may really crystallise or unmix.", "cell": "Number 6 of 6. One cell's values scatter about the glass's.", "atoms_in_the_cell": {"As": 28, "Sb": 8, "Se": 24, "Te": 40}, "structure": {"method": "A learned potential's quench, last relaxed in r²SCAN+rVV10 by our DFT code.", "cubic_cell_side_angstrom": 14.778, "positions_angstrom": {"As": [[14.48, 3.5, 11.08], [9.3, 1.73, 7.42], [7.44, 7.39, 10.61], [10.93, 8.29, 10.92], [12.05, 13.67, 3.25], [7.74, 5.95, 2.84], [6.63, 2.7, 4.72], [0.43, 11.99, 10.51], [10.17, 10.4, 6.73], [9.83, 6.07, 4.22], [3.93, 12.1, 1.06], [13.47, 7.24, 13.73], [1.17, 8.79, 1.07], [0.66, 0.33, 4.7], [11.47, 5.47, 2.45], [4.19, 13.82, 5.12], [7.67, 8.89, 8.56], [3.22, 9.76, 12.45], [7.89, 0.56, 11.75], [4.89, 1.46, 3.53], [11.66, 2.71, 4.66], [4.56, 6.19, 3.71], [11.04, 2.26, 10.77], [12.16, 14.21, 6.88], [4.48, 0.02, 13.2], [2.6, 9.32, 4.54], [13.19, 7.35, 10.35], [2.42, 6.93, 14.73]], "Sb": [[4.98, 2.2, 10.12], [14.56, 8.52, 6.51], [11.03, 14.11, 14.09], [7.55, 13.21, 0.58], [6.45, 5.31, 7.53], [14.28, 14.44, 13.04], [8.6, 6.93, 14.01], [3.07, 13.37, 8.53]], "Se": [[4.11, 11.9, 6.6], [1.62, 13.81, 11.67], [9.08, 12.6, 13.3], [13.19, 12.77, 5.22], [13.91, 7.49, 1.32], [13.12, 4.48, 3.86], [9.82, 8.19, 7.7], [9.64, 6.22, 10.86], [4.63, 4.75, 5.75], [2.62, 10.15, 10.14], [13.32, 1.39, 10.68], [9.99, 4.22, 5.75], [3.12, 0.63, 6.97], [5.57, 11.89, 14.1], [6.15, 7.78, 7.0], [3.92, 2.32, 12.56], [9.85, 0.12, 1.42], [2.36, 7.5, 12.39], [7.17, 0.8, 3.21], [0.51, 12.87, 8.26], [5.92, 14.43, 10.61], [8.27, 7.99, 1.62], [2.2, 13.47, 3.81], [10.28, 1.78, 12.99]], "Te": [[12.25, 11.72, 1.51], [14.33, 5.72, 7.05], [14.11, 0.54, 2.42], [2.22, 5.46, 8.64], [5.91, 5.79, 13.63], [10.47, 3.1, 1.83], [9.66, 11.68, 3.01], [7.66, 10.98, 6.14], [1.88, 3.58, 2.06], [4.65, 3.29, 1.61], [7.49, 3.13, 11.1], [12.73, 12.6, 11.51], [2.52, 8.7, 7.12], [1.76, 2.78, 4.67], [9.25, 11.4, 9.73], [8.15, 4.24, 0.79], [6.64, 1.46, 7.08], [1.0, 2.87, 13.31], [13.11, 1.95, 6.76], [13.43, 3.21, 0.05], [0.22, 12.59, 0.58], [9.87, 14.67, 5.64], [4.79, 5.31, 9.89], [9.97, 0.2, 9.5], [12.11, 5.66, 8.67], [11.98, 5.06, 13.42], [3.23, 14.69, 0.79], [11.37, 8.82, 13.49], [5.48, 12.05, 3.19], [5.09, 8.94, 3.87], [0.39, 10.27, 13.75], [13.43, 9.54, 8.87], [7.33, 12.67, 8.33], [1.99, 6.86, 3.69], [10.18, 9.29, 4.27], [4.86, 7.72, 0.6], [7.93, 9.39, 12.22], [5.28, 9.9, 10.69], [6.73, 0.96, 14.24], [1.43, 2.87, 9.2]]}}, "density": {"method": "The volume that VASP's r²SCAN+rVV10 gave after the learned potential's quench.", "known_error": "It was about 4% under the measured density in 32 chalcogenide glasses and films.", "g_per_cm3": 5.18}, "thermal_conductivity": {"method": "Calculated by the harmonic theory of Allen and Feldman, in r²SCAN+rVV10 without spin, by our plane-wave PAW DFT code. That relaxed the cell's atoms again at its volume, to 0.003 eV/Å, and found its force constants by perturbation theory, at 300 eV and Γ. They were interpolated to 4×4×4 wavevectors. The long-ranged forces of the Born charges are left out in this cell, where the filled and empty levels at that k-point, which may be a defect's, lie within 0.5 eV, and the levels there are smeared by 0.05 eV. A mode's diffusivity sums its couplings to the others by the heat flux, and we gave that sum's delta function a Gaussian's standard deviation of 0.32 meV, which is four spacings of the lower half of the modes. The modes have Bose–Einstein statistics, and the structure is frozen at every temperature. Anharmonicity, the long free paths of sound waves, any electrons' heat and a film's interfaces are left out.", "known_error": "It usually reads low, and it failed its check on changes. For about 35 chalcogenide glasses and films at room temperature, it gave a median of about 0.75 of the measured value, and 0.6 to 1.15 for eight in ten. Most bulk selenides read about 0.7, as did Ge₂Sb₂Te₅, the best-measured film, while one laboratory's films and two Te-rich glasses mostly read high. It followed the changes among bulk Ge–Ga–Se glasses, but among like tellurides it did worse than assuming none. Other temperatures are unchecked, and many such glasses soften or crystallise below 600 K.", "at_300_k_w_per_m_k": 0.129, "along_x_y_and_z_at_300_k_w_per_m_k": [0.139, 0.106, 0.142], "by_temperature_w_per_m_k": {"100 K": 0.12, "150 K": 0.125, "200 K": 0.127, "250 K": 0.128, "300 K": 0.129, "400 K": 0.129, "500 K": 0.13, "600 K": 0.13}}, "run_times": ["r²SCAN+rVV10 relaxation, perturbation theory and Allen–Feldman sums in our DFT code (100 atoms): 2,724 s on 16 vCPUs (AMD EPYC)."]}